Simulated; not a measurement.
{"formula": "Ba2Pt4AgZn3", "space_group": "P-4m2", "property": "plasma frequency and Fermi velocity", "method": {"name": "r²SCAN", "program": "The DFT code and BoltzTraP2 26.3.1", "known_error": "In our tests on 28 metals, its plasma frequencies missed the measured ones by 13% in the median and were mostly too high, most of all in the magnets Fe and FeSn, at 1.7 and 2.6 times the measured."}, "notes": ["BoltzTraP2 interpolated the bands from 252 irreducible k-points. The sums over the Fermi surface are at 300 K, without spin–orbit coupling. The plasma frequency is Drude's, unscreened. All electrons are taken to have one mean free path λ, which isn't calculated. Correlations that make electrons heavier are left out."], "structure": {"cell": {"a": 4.368, "c": 10.981}, "sites": [["Ba", "2g", 0, 0.5, 0.2458], ["Pt", "1a", 0, 0, 0], ["Pt", "1b", 0.5, 0.5, 0], ["Pt", "2g", 0, 0.5, 0.6479], ["Ag", "1c", 0.5, 0.5, 0.5], ["Zn", "1d", 0, 0, 0.5], ["Zn", "2g", 0, 0.5, 0.8791]], "relaxed_in": "r²SCAN", "starting_structure": "a calculated one from the Alexandria database"}, "values": {"plasma_frequency_eV": 3.62, "rms_fermi_velocity_1e5_m_per_s": 7.06, "resistivity_times_mean_free_path_1e-16_ohm_m2": 28.6, "lowest_plasma_frequency_eV": 2.76, "highest_plasma_frequency_eV": 3.98, "resistivity_times_mean_free_path_along_best_axis_1e-16_ohm_m2": 24.3, "resistivity_times_mean_free_path_along_worst_axis_1e-16_ohm_m2": 43.9}, "ground_state": {"method": "r²SCAN", "program": "dft", "energy_above_hull_meV_per_atom": 89, "magnetic_order": "none"}, "notes_on_the_results": {"notes": ["The plasma frequency is 3.98 eV in the ab plane and 2.76 along c, with a root mean square of 3.62. On their own k-mesh, these sums have 0.21 states per eV and atom at the Fermi level.", "The resistivity times λ is 24.3 × 10⁻¹⁶ Ω m² in the ab plane and 43.9 along c, with a harmonic mean of 28.6."]}, "run_times": {"this_property": ["r²SCAN single point with band energies (10 atoms, 256 k-points, bands at 50 k-points): 52 s on 4 vCPUs (Intel Xeon).", "r²SCAN single point with band energies, 4 runs (10 atoms, 256 k-points): from 12 s (bands at 105 k-points) to 22 s (bands at 320 k-points) on 16 vCPUs, summing to 76 s.", "BoltzTraP2, band interpolation and Boltzmann transport, 3 runs (10 atoms, 6 bands): from 5 s (252 irreducible k-points) to 6 s (105 irreducible k-points) on 4 vCPUs (Intel Xeon), summing to 17 s.", "Together these used 25 vCPU-minutes."]}}